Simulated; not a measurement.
{"reaction": "Cu(thd) → Cu + thd", "what": "Loss of thd from (2,2,6,6-tetramethyl-3,5-heptanedionato)copper as a radical, in the gas", "ligands": {"thd": "2,2,6,6-tetramethyl-3,5-heptanedionato"}, "about": "Each species is calculated as one uncharged molecule in vacuum, in its lowest form found, whatever its form in a real solid, liquid or vapour. Molecules are chosen to fill series, and some have never been made.", "series": ["Loss of thd from M(thd) as a radical, in the gas", "Loss of X from CuX as a radical, in the gas"], "method": {"program": "The DFT code, in Gaussian basis sets, with all electrons and scalar relativity (X2C).", "structures": "Shapes, conformers and spins were searched with the learned potential OrbMol-v2. The lowest few of each spin were then relaxed in PBE0-D3(BJ), which also gave the harmonic vibrations. That used x2c-TZVPPall on C and H, and the energies' basis on other atoms.", "energies": "Single points on those structures, each with a search for lower electronic states, in x2c-TZVPPall (quadruple zeta from K on) with added diffuse functions, and with no counterpoise correction. Open shells are unrestricted, and so is a singlet where that lowers it. Each species has the spin that is lowest in ωB97M-V, which is the main method. ωB97M(2) is a double hybrid. Its second-order term can fail badly for a partly filled d shell, above all in the first row.", "CCSD(T)": "On restricted Hartree–Fock orbitals, in x2c-TZVPPall, plus MP2's change on going to x2c-QZVPPall with added diffuse functions. Hf to Hg instead have cc-pwCVTZ-PP and cc-pwCVQZ-PP, with core potentials. The valence is correlated, with any shells just under it, and the rest is frozen. It isn't extrapolated to a complete basis. Where CCSD(T)'s reference wasn't Hartree–Fock's lowest determinant, both runs of MP2 kept that reference, by maximum overlap. ", "thermal_terms": "An ideal gas at 1 bar, of rigid rotors with PBE0-D3(BJ)'s unscaled harmonic vibrations. The entropy of modes under about 100 cm⁻¹ is damped by Grimme's formula. Only one conformer counts, so entropies and free energies of floppy molecules are rough. All the methods share these terms, and the spin–orbit shift.", "charges_and_bond_orders": "Intrinsic charges and spin populations come from the DFT code's own form of intrinsic atomic orbitals, and bond orders are Wiberg–Mayer indices in similar orbitals.", "spin_orbit_coupling": "Only degenerate radicals' first-order lowering is counted, from their PBE0 orbitals, or for a free atom from the DFT code's built-in PBE atom."}, "check_against_measurements": "This reaction counts as unchecked, as the check had too few cases like it. On 30 measured transition metals' bond enthalpies (nearly all to F, Cl or methyl, and none of them to Zr or Hf), ωB97M-V is off by a mean of 18 kJ/mol (4.8%), and passes the marks that were set beforehand.", "check_of_the_search": "Of 139 random reactions that were searched again, with 2.5 times the effort and other random starts, 0 of 263 species and 2 of 32 saddles came out over 4 kJ/mol lower. The largest fall in a barrier was 41 kJ/mol (13%). The reaction enthalpies moved by a mean of 0.1 kJ/mol (0.04%). That leaves out 1 whose repeat hadn't ended.", "doubts": ["Some of these results are doubtful; see the notes after them."], "products_less_reactants": {"enthalpy_at_298_K_kJ_per_mol": {"ωB97M-V": 339.3, "PBE0-D3(BJ)": 321.6, "r²SCAN-D4": 346.7, "ωB97M(2)": 358.3, "CCSD(T)": 365.1}, "agreement": "The 5 values agree on its sign. They span 43 kJ/mol, or 13% of ωB97M-V's.", "its_parts_kJ_per_mol": {"ωB97M-V electronic energy": 345.5, "spin–orbit shift": 0.0, "PBE0-D3(BJ) zero-point energy": -10.7, "heating to 298 K": 4.5}, "PBE0-D3(BJ)_entropy_at_298_K_J_per_mol_K": 166, "ωB97M-V_Gibbs_energy_at_1_bar_kJ_per_mol": {"298 K": 290, "500 K": 256, "700 K": 223}, "D3(BJ)_dispersion's_part_of_PBE0's_value_kJ_per_mol": 8.2}, "the_broken_bond_in_PBE0-D3(BJ)": {"ligand": "thd", "binds": "by 2 of its 2 possible donor atoms", "distances_Å": {"Cu–O": [1.872, 1.873]}, "sum_of_those_bonds'_orders": 0.59, "ligand's_intrinsic_charge_e": -0.72, "ligand's_Bader_charge_e": -0.69, "electronic_energy_to_part_the_unrelaxed_fragments_kJ_per_mol": 383, "their_relaxation_afterwards_kJ_per_mol": {"the rest": 0, "the ligand": -55}}, "ceilings_on_the_rate": {"method": "A rough ceiling, as no path was searched: the equilibrium constant, times the rate at which the two products would rejoin if every collision of hard spheres 5 Å across did so, and at most kT/h. A barrier to rejoining, a change of spin or the need to line up makes the real rate lower, perhaps by powers of ten. It's the forward rate alone, in the high-pressure limit, so a small molecule at a reactor's pressure can be far slower, and a surface far faster. The rates aren't checked against measurements, and an error of 10 kJ/mol changes one 8-fold at 300 °C. The methods share their entropies, whose error can be tenfold too, and isn't in the spread.", "200 °C": {"log10_of_the_rate_per_s": {"ωB97M-V": -19.1, "PBE0-D3(BJ)": -17.1, "r²SCAN-D4": -19.9, "ωB97M(2)": -21.1, "CCSD(T)": -21.9}, "spread_across_methods_in_powers_of_ten": 4.8, "in_ωB97M-V": {"set_by": "the products' parting", "ΔH_kJ_per_mol": 340, "log10_of_the_prefactor_of_exp(−ΔH/RT)_per_s": 18.5}}, "300 °C": {"log10_of_the_rate_per_s": {"ωB97M-V": -12.5, "PBE0-D3(BJ)": -10.9, "r²SCAN-D4": -13.2, "ωB97M(2)": -14.3, "CCSD(T)": -14.9}, "spread_across_methods_in_powers_of_ten": 4.0, "in_ωB97M-V": {"set_by": "the products' parting", "ΔH_kJ_per_mol": 340, "log10_of_the_prefactor_of_exp(−ΔH/RT)_per_s": 18.5}}, "400 °C": {"log10_of_the_rate_per_s": {"ωB97M-V": -8.0, "PBE0-D3(BJ)": -6.6, "r²SCAN-D4": -8.5, "ωB97M(2)": -9.4, "CCSD(T)": -10.0}, "spread_across_methods_in_powers_of_ten": 3.4, "in_ωB97M-V": {"set_by": "the products' parting", "ΔH_kJ_per_mol": 340, "log10_of_the_prefactor_of_exp(−ΔH/RT)_per_s": 18.4}}}, "species": [{"species": "Cu(thd)", "name": "(2,2,6,6-tetramethyl-3,5-heptanedionato)copper", "formula": "C11H19CuO2", "spin": "singlet", "spins_tried": ["singlet", "triplet"], "starts_relaxed": {"by the learned potential": 42, "by DFT, until clearly higher": 3}, "in_PBE0-D3(BJ)": {"bonds_to_the_centre": [{"ligand": "thd", "count": 1, "binds": "by 2 of its 2 possible donor atoms", "distances_Å": {"Cu–O": [1.872, 1.873]}, "sum_of_those_bonds'_orders": 0.59, "ligand's_intrinsic_charge_e": -0.72}], "angles_degrees": {"O–Cu–O": [114]}, "centre's_charge_e": {"intrinsic": 0.71, "Bader": 0.69}, "dipole_moment_D": 0.56, "highest_filled_level_eV": -5.82, "orbital_gap_eV": 4.56, "zero_point_energy_kJ_per_mol": 741.5, "entropy_at_298_K_J_per_mol_K": 523, "strongest_harmonic_infrared_bands_[cm⁻¹,km/mol]": [[1450, 551], [1552, 426], [1589, 342], [3046, 150], [3119, 170]], "atoms_Å": "Cu 0.000 0.000 0.000; C 4.355 1.293 0.231; C 4.042 -0.196 0.061; C 4.286 -0.605 -1.394; C 4.966 -1.003 0.964; C 2.547 -0.386 0.346; O 1.799 0.300 -0.425; C 2.138 -1.253 1.377; C 0.860 -1.611 1.849; C 0.729 -2.602 3.013; C -0.098 -3.790 2.512; C 2.055 -3.116 3.558; C -0.030 -1.891 4.137; O -0.265 -1.199 1.414; H 5.400 1.484 -0.024; H 4.195 1.611 1.264; H 3.721 1.896 -0.417; H 4.076 -1.667 -1.543; H 3.651 -0.031 -2.067; H 5.331 -0.426 -1.659; H 6.002 -0.801 0.685; H 4.802 -2.077 0.863; H 4.850 -0.731 2.015; H 2.948 -1.729 1.899; H 0.424 -4.320 1.712; H -1.062 -3.455 2.131; H -0.268 -4.493 3.330; H 1.857 -3.810 4.378; H 2.675 -2.309 3.953; H 2.627 -3.656 2.801; H 0.540 -1.041 4.518; H -0.993 -1.527 3.781; H -0.201 -2.583 4.964"}}, {"species": "Cu", "name": "copper atom", "formula": "Cu", "spin": "doublet", "⟨S²⟩_in_ωB97M-V": 0.75, "in_PBE0-D3(BJ)": {"centre's_intrinsic_spin_population": 1.0, "dipole_moment_D": 0.0, "highest_filled_level_eV": -5.53, "orbital_gap_eV": 2.73, "zero_point_energy_kJ_per_mol": 0.0, "entropy_at_298_K_J_per_mol_K": 166, "atoms_Å": "Cu 0.000 0.000 0.000"}}, {"species": "thd", "name": "the neutral radical of the 2,2,6,6-tetramethyl-3,5-heptanedionato ligand", "formula": "C11H19O2", "smiles": "CC(C)(C)C(=O)C=C([O])C(C)(C)C", "spin": "doublet", "⟨S²⟩_in_ωB97M-V": 0.768}], "notes_on_the_results": {"doubts": ["ωB97M-V's reaction energy is 26 kJ/mol below CCSD(T)'s 371 (both electronic), so the main value is unsure.", "The DFT code warned of Cu in CCSD(T) (reference not lowest), so that method's value is less sure."]}, "run_times": ["search over shapes, conformers and spins, with the learned potential OrbMol-v2, 2 runs (32 to 33 atoms): 176 to 280 s each on 4 vCPUs (AMD EPYC).", "PBE0-D3(BJ) relaxations and vibrations, in the DFT code, 2 runs (32 to 33 atoms): 229 to 652 s each on 16 vCPUs (AMD EPYC).", "single points in four functionals, with PBE0's charges and bond orders, in the DFT code, 2 runs (32 to 33 atoms): 104 to 675 s each on 16 vCPUs (AMD EPYC).", "PBE0-D3(BJ) relaxations and vibrations, in the DFT code (1 atoms): 16 s on 4 vCPUs (AMD EPYC).", "single points in four functionals, with PBE0's charges and bond orders, in the DFT code (1 atoms): 23 s on 4 vCPUs (AMD EPYC).", "CCSD(T) in a triple-zeta basis, and MP2 in a quadruple-zeta one, in the DFT code, 2 runs (32 to 33 atoms): 73 to 175 s each on one H200.", "CCSD(T) in a triple-zeta basis, and MP2 in a quadruple-zeta one, in the DFT code, 2 runs (1 atoms): 8 to 10 s each on 4 vCPUs (AMD EPYC).", "PBE0-D3(BJ) single points of the two unrelaxed fragments, in the DFT code (32 atoms): 34 s on 8 vCPUs (AMD EPYC)."]}